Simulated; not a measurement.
{"formula": "SrCuSn2", "space_group": "Cmcm", "property": "Bader charges", "method": {"name": "r²SCAN, with Bader's analysis of the density", "program": "our DFT code", "known_error": "In our tests on over 100 crystals, our DFT code's and VASP's mean charges of an element differed by 0.01 e in the median, and by about 0.3 e at most, in perchlorates, where our DFT code's match a calculation with all the electrons."}, "notes": ["Sites are numbered by element in the order of the structure's list, and are given only where an element's atoms differ by 0.05 e or more.", "A Bader charge is not an oxidation state: in a salt it's usually smaller, and in an alloy it also counts how the atoms share the space.", "Our own script averages the atoms' charges, and gives any maximum of the density on a bond between two like atoms of a non-metal or metalloid to those atoms.", "Electrons between the atoms, as in an electride, count as an atom's unless the density has a maximum there.", "The values leave out spin–orbit coupling."], "structure": {"cell": {"a": 4.619, "b": 19.368, "c": 4.556}, "sites": [["Sr", "4c", 0, 0.1082, 0.25], ["Cu", "4c", 0, 0.3241, 0.25], ["Sn", "4c", 0, 0.4567, 0.25], ["Sn", "4c", 0, 0.75, 0.25]], "relaxed_in": "r²SCAN", "starting_structure": "a measured one from the Crystallography Open Database"}, "values": {"mean_charges_e": {"Sr": 1.39, "Cu": -0.43, "Sn": -0.48}, "charges_of_unlike_sites_e": {"Sn1": -0.72, "Sn2": -0.24}, "mean_basin_volumes_Å3": {"Sr": 20.3, "Cu": 18.6, "Sn": 31.5}}, "ground_state": {"method": "r²SCAN", "program": "our DFT code", "energy_above_hull_meV_per_atom": 0, "magnetic_order": "none"}, "run_times": {"this_property": ["Our DFT code, r²SCAN single point with Bader charges (8 atoms, 448 k-points): 35 s on 4 vCPUs (AMD EPYC)."]}}